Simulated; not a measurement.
{"formula": "CaCu3Pt4O12", "space_group": "Im-3", "property": "orbital make-up of the electronic states", "method": {"name": "r²SCAN, with Löwdin's projections of the states", "program": "our DFT code", "known_error": "In our tests on 61 crystals, our DFT code and VASP agreed within 0.05 eV on a centre and 1 point on a share nine times in ten, but another choice of orbitals often changes a share by 10 to 60% of itself, and typically moves a centre by 0.1 eV, or by 0.3 for an early metal's d and 0.7 for a metal's p."}, "notes": ["Our DFT code projects the states on free atoms' orbitals, made orthogonal by Löwdin's method, and our own script averages over energy, so counts and shares are approximate.", "A shell's centre is the mean energy of the middle 80% of its filled states, over all its element's atoms, and its marks are the means around their 10% and 90% points. Its count includes its share of the bonds, so a formally empty shell has one too.", "What a shell has below the lowest energy that is counted, as in the 2s bands of N, O and F, is left out, so its count can be short.", "Energies are from the valence-band top, and states are counted down to −12 eV. A shell may have gaps between its marks, so its centre is a mean and needn't be a level. Weight in a distant band can pull a mark far out, and the centre too.", "The shares of the highest filled and the lowest empty state are means over any states that are degenerate with them. Those within 0.3 eV can differ, since a flatter band nearby can outweigh that state.", "The rest of the states lies in shells that aren't named, such as most elements' outer s, or in no orbital, as between the atoms. Most metals' empty p shells aren't projected on, so their neighbours' counts and shares take in part of that weight.", "The empty d shell of Ca is projected on for the shares, and not for the counts.", "The d shell of Ca is wide enough to take in part of the neighbours' states, so its weight in the filled states can be too high.", "These states are calculated without spin–orbit coupling, which would split Pt 5d.", "The remaining notes are on the crystal's structure and ground state.", "The measured crystal that matches it was made under high pressure, and may be only metastable at normal pressure.", "r²SCAN binds monovalent Cu in oxides too weakly against divalent Cu and the metal, by about 0.1 eV for each Cu atom in our test against measurement. So it makes Cu₂O unstable against CuO and Cu, though the real one is stable.", "A non-collinear magnetic order, of which none was calculated, may be lower.", "r²SCAN can choose the wrong magnetic order, or give one to a crystal that really has none."], "caution": "The crystal's structure or ground state is in some doubt; see the notes after the results.", "structure": {"cell": {"a": 7.503}, "sites": [["Ca", "2a", 0, 0, 0], ["Cu", "6b", 0, 0.5, 0.5], ["Pt", "8c", 0.25, 0.25, 0.25], ["O", "24g", 0, 0.1687, 0.3062]], "relaxed_in": "r²SCAN", "starting_structure": "a measured one from the Crystallography Open Database"}, "values": {"filled_shells": {"Cu 3d": {"electrons_per_atom": 9.2, "centre_eV": -2.5, "lower_mark_eV": -5.2, "upper_mark_eV": -1.2}, "Pt 5d": {"electrons_per_atom": 7.6, "centre_eV": -4.24, "lower_mark_eV": -7.6, "upper_mark_eV": -0.7}, "O 2p": {"electrons_per_atom": 5.0, "centre_eV": -4.24, "lower_mark_eV": -7.4, "upper_mark_eV": -0.8}}, "shares_within_0.3_eV_of_the_valence_band_top_percent": {"O 2p": 52, "Pt 5d": 26, "Cu 3d": 18, "the rest": 4}, "shares_within_0.3_eV_of_the_conduction_band_bottom_percent": {"Pt 5d": 46, "O 2p": 25, "Cu 3d": 13, "the rest": 15}, "shares_of_the_highest_filled_state_percent": {"O 2p": 54, "Cu 3d": 29, "Pt 5d": 12, "the rest": 5}, "shares_of_the_lowest_empty_state_percent": {"Pt 5d": 38, "Cu 3d": 26, "O 2p": 20, "the rest": 15}}, "ground_state": {"method": "r²SCAN", "program": "our DFT code", "energy_above_hull_meV_per_atom": 38, "magnetic_order": "antiferromagnetic"}, "notes_on_the_results": {"notes": ["The remaining notes are on the crystal's structure and ground state.", "Without a U, the gap in r²SCAN of a compound with moments on an open d shell can be several times too narrow."]}, "run_times": {"this_property": ["Our DFT code, r²SCAN single point with density of states, 2 runs (40 atoms, 75 k-points, 486-point k-mesh for the density of states, spin-polarised): 4.6 to 5.4 min each on 16 vCPUs (AMD EPYC).", "Of these, the runs added for the analysis of the shells (methods run: r²SCAN) used 86 vCPU-minutes.", "Of these, the runs added for the analysis of the band edges (methods run: r²SCAN) used 74 vCPU-minutes.", "A calculation may also rest on runs that weren't added for it."]}}